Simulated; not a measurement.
{"material": "amorphous Ta₈₃Al₁₇ oxide", "nominal_atomic_percent": {"Al": 5.11, "O": 69.97, "Ta": 24.92}, "how_its_cells_were_made": "The learned potential PET-MAD-S 1.6 cooled 6 melts of about 100 atoms (starting temperature 4300 to 4400 K) at 94 to 97 K/ps, with its pressure corrected to DFT's, to 45% of their starting temperature, and then to 300 K in a few ps. VASP, in r²SCAN+rVV10 without spin, then relaxed each glass's atoms and volume at 0 K. Springs kept the hot anions from pairing. So fast a quench leaves more disorder than a real glass has, and the composition may really crystallise or unmix.", "cell": "Number 6 of 6. One cell's values scatter about the glass's.", "atoms_in_the_cell": {"Al": 5, "O": 70, "Ta": 25}, "structure": {"method": "A learned potential's quench, last relaxed in r²SCAN+rVV10 by our DFT code.", "cubic_cell_side_angstrom": 11.203, "positions_angstrom": {"Al": [[7.49, 8.54, 11.17], [2.94, 4.7, 1.13], [7.22, 3.98, 9.59], [0.4, 10.81, 2.81], [8.14, 4.09, 5.17]], "O": [[6.08, 8.96, 5.44], [1.67, 9.14, 6.46], [8.69, 4.79, 8.95], [3.15, 2.1, 0.33], [8.44, 1.5, 1.35], [9.43, 9.09, 7.31], [8.49, 3.0, 3.82], [1.01, 7.94, 10.9], [7.22, 10.84, 7.73], [10.45, 6.41, 7.64], [4.22, 0.45, 2.81], [4.49, 6.18, 7.1], [2.76, 9.65, 0.68], [3.12, 1.41, 5.57], [0.68, 9.92, 4.25], [6.4, 6.57, 8.94], [8.06, 6.98, 0.35], [5.13, 2.86, 4.03], [7.96, 2.43, 9.91], [6.68, 4.63, 11.11], [7.64, 6.86, 6.69], [8.74, 0.38, 4.97], [4.96, 0.06, 0.44], [9.52, 0.68, 7.68], [7.55, 9.81, 1.2], [1.01, 0.67, 6.72], [5.13, 8.81, 8.07], [2.93, 8.17, 9.54], [9.19, 6.29, 2.56], [2.01, 6.04, 8.12], [10.94, 4.3, 3.05], [1.82, 2.29, 8.63], [0.63, 7.21, 2.97], [6.19, 4.02, 8.18], [10.44, 7.77, 4.96], [9.75, 0.44, 10.33], [9.35, 5.38, 5.23], [2.16, 4.26, 10.75], [2.71, 8.56, 3.23], [0.14, 2.33, 0.86], [0.33, 9.55, 1.61], [1.72, 0.78, 2.44], [10.83, 3.05, 9.77], [0.18, 5.67, 10.02], [11.15, 9.66, 9.31], [5.37, 6.79, 3.87], [4.29, 0.12, 7.54], [8.19, 2.88, 6.46], [3.23, 7.59, 5.38], [9.22, 4.04, 0.65], [5.71, 8.39, 10.95], [6.52, 4.77, 5.43], [1.63, 0.38, 10.82], [4.0, 10.24, 5.32], [2.34, 6.38, 1.0], [8.24, 9.29, 9.81], [2.37, 10.46, 8.58], [4.47, 4.8, 1.93], [5.21, 9.19, 2.64], [2.61, 3.86, 6.64], [0.8, 2.54, 4.7], [2.19, 3.61, 2.31], [11.08, 3.65, 7.18], [3.68, 5.06, 4.7], [6.99, 4.87, 2.74], [6.76, 0.55, 3.17], [3.95, 5.99, 10.13], [10.46, 0.94, 3.01], [6.13, 0.77, 5.75], [1.14, 6.23, 5.33]], "Ta": [[6.22, 5.6, 7.22], [9.41, 2.18, 11.04], [2.75, 5.71, 6.24], [1.35, 8.26, 4.79], [9.45, 10.34, 8.91], [2.03, 6.36, 9.98], [10.46, 5.98, 3.75], [1.49, 2.45, 10.4], [8.08, 1.04, 6.56], [1.62, 8.14, 1.6], [1.27, 2.57, 6.54], [10.48, 4.75, 8.69], [5.63, 10.18, 6.92], [4.66, 1.17, 4.55], [6.04, 10.62, 1.83], [8.58, 1.31, 3.23], [0.71, 2.69, 2.75], [1.67, 9.7, 10.08], [5.24, 4.83, 3.59], [4.65, 8.41, 4.31], [2.56, 10.83, 6.72], [9.4, 7.42, 6.54], [4.92, 7.54, 9.54], [3.13, 0.42, 1.09], [7.92, 5.29, 1.13]]}}, "density": {"method": "The volume that VASP's r²SCAN+rVV10 gave after the learned potential's quench.", "known_error": "It was 4% from the measured density (root mean square) in 45 oxide glasses and dense films.", "g_per_cm3": 6.82}, "thermal_conductivity": {"method": "Calculated by the harmonic theory of Allen and Feldman, in r²SCAN+rVV10 without spin, by our plane-wave PAW DFT code. That relaxed the cell's atoms again at its volume, to 0.003 eV/Å, and found its force constants by perturbation theory, at 500 eV and Γ. They were interpolated to 4×4×4 wavevectors, with the long-ranged forces of the Born charges. A mode's diffusivity sums its couplings to the others by the heat flux, and we gave that sum's delta function a Gaussian's standard deviation of 1.1 meV, which is four spacings of the lower half of the modes. The modes have Bose–Einstein statistics, and the structure is frozen at every temperature. Anharmonicity, the long free paths of sound waves, any electrons' heat and a film's interfaces are left out.", "known_error": "It usually reads low, and it failed its check on films. For about 55 bulk oxide glasses at room temperature, it gave a median 0.8 of the measured value, and 0.65 to 1.1 for eight in ten. About a quarter of those were measured as diffusivities, which we multiplied by our own heat capacities. For 19 oxide and nitride films the median was 0.8 too, but that range was 0.5 to 1.6, and it predicted the changes between one laboratory's films no better than assuming none. In–Zn and In–Ga–Zn oxides read 0.45 to 0.75, and no oxide of Hf or Zr could be checked. Other temperatures are nearly unchecked, and the cold values can be much lower still, as Si₃N₄'s was at 100 K.", "at_300_k_w_per_m_k": 0.67, "along_x_y_and_z_at_300_k_w_per_m_k": [0.561, 0.72, 0.73], "by_temperature_w_per_m_k": {"100 K": 0.351, "150 K": 0.473, "200 K": 0.559, "250 K": 0.623, "300 K": 0.67, "400 K": 0.734, "500 K": 0.772, "600 K": 0.795}}, "dielectric_response": {"method": "Perturbation theory in r²SCAN+rVV10 by our DFT code, on a shifted 2×2×2 mesh, with the ions' part from the harmonic modes at Γ. One soft mode can dominate that part in a cell.", "known_error": "These weren't themselves checked against measurements. In 356 oxide cells both constants were a median 2% above those of a method in VASP, whose static constant erred by about 25% against measured oxides. That one was 1.6 to 1.8 times too high for five of nine films with much La or Zr, and only 0.4 to 0.6 of the four highest measured constants, those of Nb₂O₅, SrTa₂O₆, LaLuO₃ and a bismuth borate.", "electronic_dielectric_constant": 3.91, "static_dielectric_constant": 16.1, "mean_born_charges_e": {"Al": 3.33, "O": -2.36, "Ta": 5.93}}, "run_times": ["r²SCAN+rVV10 relaxation, perturbation theory with a field and Allen–Feldman sums in our DFT code (100 atoms): 534 s on 16 vCPUs (AMD EPYC)."]}